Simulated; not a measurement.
{"formula": "KSr(NH2)3", "space_group": "P2_1/c", "property": "relaxed structure and formation energy", "method": {"name": "r²SCAN", "program": "dft", "known_error": "On compounds other than oxides and halides in our tests, it missed measured formation enthalpies by 0.06 eV per atom and volumes by 1.6% on average. Its competing phases and elements may have used any of our builds. Put on one zero, their energies agreed within 0.13 meV per atom in nine of ten, but about one magnetic run in fifty ended in another state."}, "notes": ["A learned potential took the relaxation's first steps, and DFT finished it. No distortion of lower symmetry was looked for, except any that an order of spins or orbitals brings, so the crystal may be unstable against one.", "The hull is built from a list of measured and predicted phases of these elements, in the same method. Most of those were relaxed by a learned potential and then loosely by DFT, which in a few left the potential's cell as it was.", "The formation energy leaves out zero-point energy, which matters with so much hydrogen, and in our tests those of compounds rich in N–H bonds lay 0.06 to 0.19 eV per atom below their measured enthalpies.", "A label such as N1 counts that element's sites, in the structure's order.", "The formation energy is relative to bcc K, fcc Sr (ferromagnetic in r²SCAN, unlike the real metal; the moments lower that metal by about 8 meV per Sr atom), N₂ molecules and H₂ molecules.", "Our list of phases has no other structure of this formula, so none was compared.", "The gap in r²SCAN is typically 20 to 30% too narrow, by our tests."], "structure": {"cell": {"a": 6.808, "b": 11.582, "c": 7.097, "beta": 109.45}, "sites": [["K", "4e", 0.2384, 0.0832, 0.111], ["Sr", "4e", 0.3575, 0.7388, 0.5892], ["N", "4e", 0.1057, 0.6518, 0.7574], ["N", "4e", 0.3114, 0.5823, 0.3154], ["N", "4e", 0.3623, 0.1749, 0.5449], ["H", "4e", 0.0685, 0.5843, 0.8317], ["H", "4e", 0.0256, 0.2019, 0.7768], ["H", "4e", 0.1562, 0.5851, 0.2322], ["H", "4e", 0.2138, 0.1682, 0.5478], ["H", "4e", 0.3479, 0.5002, 0.2863], ["H", "4e", 0.4064, 0.09, 0.5546]], "relaxed_in": "r²SCAN", "before_relaxation": {"source": "a guess, made by putting other elements into another crystal's structure, and relaxing or resizing it with learned potentials", "space_group": "P2_1/c", "cell": {"a": 6.67, "b": 11.775, "c": 7.096, "beta": 109.17}, "sites": [["K", "4e", 0.2342, 0.0858, 0.1215], ["Sr", "4e", 0.338, 0.739, 0.5942], ["N", "4e", 0.0683, 0.6658, 0.7619], ["N", "4e", 0.3042, 0.5815, 0.3286], ["N", "4e", 0.3895, 0.1637, 0.5493], ["H", "4e", 0.0304, 0.5919, 0.8179], ["H", "4e", 0.072, 0.2093, 0.7743], ["H", "4e", 0.1524, 0.5775, 0.2304], ["H", "4e", 0.2348, 0.1667, 0.5441], ["H", "4e", 0.3588, 0.5026, 0.3109], ["H", "4e", 0.419, 0.0783, 0.5649]]}}, "values": {"formation_energy_eV_per_atom": -0.564, "energy_above_hull_meV_per_atom": 0, "cohesive_energy_eV_per_atom": 3.38, "band_gap_eV": 2.68, "gap_is_direct": false, "least_direct_gap_eV": 2.75, "density_g_per_cm3": 2.2, "volume_Å3_per_atom": 11.99, "magnetic_order": "none", "dimensions_of_bonding": 3, "is_polar": false, "nearest_neighbours_Å": {"N–H": 1.02, "Sr–N": 2.6, "K–N": 2.93}, "neighbours": {"K": "6 N at 2.93 to 3.15 Å", "Sr": "6 N at 2.60 to 2.76 Å [SrN₆ octahedron, angles 78 to 113°]", "N1, N2 and N3": "2 H at 1.02 Å (101 to 102° apart), 2 Sr at 2.60 to 2.76 Å and 2 K at 2.93 to 3.15 Å", "H1 and H3": "1 N at 1.02 Å", "H2, H4 and H6": "1 N at 1.02 Å, facing 1 N at 2.83 to 2.95 Å (N–H···N 125 to 155°, beyond van der Waals contact)", "H5": "1 N at 1.02 Å, facing 1 N at 2.68 Å (N–H···N 154°)"}, "shortest_distances_of_other_pairs_Å": {"K–Sr": 3.53, "Sr–Sr": 3.56, "K–K": 3.65}, "lowest_mixture_of_other_formulas": [{"formula": "Sr(NH2)2", "space_group": "P2_1/c", "share_of_atoms": 0.636, "formation_energy_eV_per_atom": -0.646, "structure_is_from": "the Materials Project"}, {"formula": "KNH2", "space_group": "P2_1/m", "share_of_atoms": 0.364, "formation_energy_eV_per_atom": -0.421, "structure_is_from": "the Materials Project"}], "energy_above_that_mixture_meV_per_atom": 0}, "notes_on_the_results": {"notes": ["Through its 6 N, Sr shares faces with 2 Sr. That count leaves out K.", "The relaxed crystal is itself among the listed phases, one built by analogy with a form of KCaN₃H₆.", "No moments survive from a start with parallel spins.", "The band gap is indirect, from the zone-boundary point k = (0.5, 0, 0) to Γ. The least direct gap lies at Γ. Here k is in the reciprocal axes of the conventional cell."]}, "run_times": {"relaxation_and_ground_state": ["The learned potential PET-MAD, first guess at the structure, which DFT may not use (44 atoms): 26 s on 4 vCPUs (Intel Xeon).", "r²SCAN single point, 2 runs (44 atoms): 11 s (18 k-points, spin-polarised) and 11 s (90 k-points) on 16 vCPUs.", "r²SCAN relaxation (44 atoms, 18 k-points, 7 steps): 17 s on 16 vCPUs (Intel Xeon).", "r²SCAN single point with band energies, 2 runs (44 atoms, 18 k-points): 21 s (bands at 75 k-points) and 24 s (bands at 21 k-points) on 16 vCPUs (Intel Xeon).", "Together these used 24 vCPU-minutes."]}}